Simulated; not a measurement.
{"formula": "Na2Ni7O14", "space_group": "P-1", "property": "electric field gradients and quadrupole couplings", "method": {"name": "r²SCAN+U (U = 2.4 eV on Ni)", "program": "our DFT code", "known_error": "In our tests on 74 crystals, none a known magnet or with a U, 83 quadrupole couplings lay typically 10% from the measured ones, but small ones can be far off, and in four salts with nearly degenerate d orbitals Fe's Mössbauer splittings were mostly 1.6 to 3 times too large."}, "notes": ["The gradients are for atoms at rest. Vzz is the tensor's principal value of largest size. A coupling is the size of eQVzz/h, for the isotope's tabulated quadrupole moment Q (Stone, IAEA, INDC(NDS)-0833, 2021). A site's number counts its element's sites in the structure's order.", "The gradient at Ni1, Ni2, Ni3 and Ni4 is less sure than the known error says. In our repeats of gradients over 0.3 × 10²¹ V/m² that passed our other checks, our DFT code's and VASP's sizes differed by over a quarter at 17 of 48 sites of Ni and 12 of 44 of Ir, against 4% of all others.", "The gradients are those of the magnetic state, whose order, uneven filling of the orbitals or slight distortion can give a site a gradient or an asymmetry that the structure's symmetry forbids. Where it makes a site's atoms differ, the largest is given. An NQR line leaves out the hyperfine field of that order, which would split it.", "The remaining notes are on the crystal's structure and ground state.", "In our tests on oxides, the gap in r²SCAN with a U missed measured ones by 0.5 eV on average, and was about as often too wide as too narrow.", "r²SCAN+U can choose the wrong magnetic order, or give one to a crystal that really has none."], "caution": "Some of these results are doubtful; see the notes after them.", "structure": {"cell": {"a": 4.808, "b": 6.503, "c": 9.019, "alpha": 100.64, "beta": 94.47, "gamma": 103.57}, "sites": [["Na", "2i", 0.13, 0.7735, 0.2852], ["Ni", "1a", 0, 0, 0], ["Ni", "2i", 0.1314, 0.2748, 0.2857], ["Ni", "2i", 0.2913, 0.5765, 0.5717], ["Ni", "2i", 0.4364, 0.8618, 0.8577], ["O", "2i", 0.0032, 0.7096, 0.5273], ["O", "2i", 0.1355, 0.9865, 0.8112], ["O", "2i", 0.1696, 0.6035, 0.7657], ["O", "2i", 0.2643, 0.2587, 0.0945], ["O", "2i", 0.2984, 0.8779, 0.0488], ["O", "2i", 0.395, 0.5356, 0.3728], ["O", "2i", 0.4149, 0.137, 0.3238]], "relaxed_in": "r²SCAN+U (U = 2.4 eV on Ni)", "starting_structure": "a calculated one from the Materials Project"}, "values": {"sites": {"Na": {"Vzz_1e21_V_per_m2": -0.91, "asymmetry": 0.2, "Vzz_axis": "at 33° to its shortest bond (to O)", "isotope": "23Na", "quadrupole_coupling_size_MHz": 2.3, "highest_NQR_line_MHz": 1.16}, "Ni1": {"Vzz_1e21_V_per_m2": -1.72, "asymmetry": 0.61, "isotope": "61Ni", "quadrupole_coupling_size_MHz": 6.72, "highest_NQR_line_MHz": 3.56}, "Ni2": {"Vzz_1e21_V_per_m2": -1.22, "asymmetry": 0.49, "isotope": "61Ni", "quadrupole_coupling_size_MHz": 4.78, "highest_NQR_line_MHz": 2.48}, "Ni3": {"Vzz_1e21_V_per_m2": -6.47, "asymmetry": 0.29, "isotope": "61Ni", "quadrupole_coupling_size_MHz": 25.4, "highest_NQR_line_MHz": 12.9}, "Ni4": {"Vzz_1e21_V_per_m2": 1.34, "asymmetry": 0.87, "isotope": "61Ni", "quadrupole_coupling_size_MHz": 5.24, "highest_NQR_line_MHz": 2.93}, "O1": {"Vzz_1e21_V_per_m2": -9.19, "asymmetry": 0.61, "isotope": "17O", "quadrupole_coupling_size_MHz": 5.69, "highest_NQR_line_MHz": 1.6}, "O2": {"Vzz_1e21_V_per_m2": -4.17, "asymmetry": 0.41, "isotope": "17O", "quadrupole_coupling_size_MHz": 2.58, "highest_NQR_line_MHz": 0.751}, "O3": {"Vzz_1e21_V_per_m2": -4.84, "asymmetry": 0.97, "isotope": "17O", "quadrupole_coupling_size_MHz": 2.99, "highest_NQR_line_MHz": 0.796}, "O4": {"Vzz_1e21_V_per_m2": -4.21, "asymmetry": 0.51, "isotope": "17O", "quadrupole_coupling_size_MHz": 2.61, "highest_NQR_line_MHz": 0.747}, "O5": {"Vzz_1e21_V_per_m2": -4.04, "asymmetry": 0.36, "isotope": "17O", "quadrupole_coupling_size_MHz": 2.5, "highest_NQR_line_MHz": 0.732}, "O6": {"Vzz_1e21_V_per_m2": 6.46, "asymmetry": 0.43, "isotope": "17O", "quadrupole_coupling_size_MHz": 4.0, "highest_NQR_line_MHz": 1.16}, "O7": {"Vzz_1e21_V_per_m2": -10.8, "asymmetry": 0.46, "isotope": "17O", "quadrupole_coupling_size_MHz": 6.67, "highest_NQR_line_MHz": 1.93}}}, "ground_state": {"method": "r²SCAN+U", "program": "our DFT code", "energy_above_hull_meV_per_atom": 47, "magnetic_order": "antiferromagnetic"}, "notes_on_the_results": {"notes": ["Where the asymmetry is near 1, Vzz's sign and axis say little.", "The remaining notes are on the crystal's structure and ground state.", "The electrons with a U may settle in several states, and this is the lowest that a search found in this cell."]}, "run_times": {"this_property": ["Our DFT code, r²SCAN+U single point with electric field gradients (46 atoms, 80 k-points, spin-polarised): 6.2 min on 16 vCPUs (Intel Xeon)."]}}